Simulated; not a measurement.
{"formula": "HfCo", "space_group": "Pm-3m", "property": "relaxed structure and ground state", "method": {"name": "PBEsol", "program": "VASP 6.6.1", "in_general": "The crystal is relaxed with density functional theory in VASP, a plane-wave PAW code, using PBEsol, a GGA functional, with spin. DFT starts from a learned potential's guess (PET-MAD or PET-OMat) where that lies near the starting structure, and from the starting structure too where the guess goes far. A few collinear magnetic orders are tried wherever a moment survives, and the relaxation keeps the starting symmetry unless such an order lowers it. All this is at 0 K, for perfectly ordered crystals, without zero-point energy, spin–orbit coupling, a Hubbard U or long-range dispersion forces. VASP gives the energies, forces and stresses, and our own optimiser moves the atoms and the cell, with the stress corrected for the finite cutoff."}, "caution": "Some of these results are doubtful; see the notes after them.", "values": {"volume_Å3_per_atom": 15.02, "density_g_per_cm3": 13.12, "formation_energy_eV_per_atom": -0.391, "band_gap_eV": 0.0, "magnetic_order": "ferromagnetic", "net_spin_moment_μB_per_formula_unit": 0.27, "largest_atomic_spin_moment_μB": 0.31}, "structure": {"cell": {"a": 3.109}, "sites": [["Hf", "1a", 0, 0, 0], ["Co", "1b", 0.5, 0.5, 0.5]], "relaxed_in": "PBEsol", "starting_structure": "a measured one from the Crystallography Open Database", "before_relaxation": {"space_group": "Pm-3m", "cell": {"a": 3.164}, "sites": [["Hf", "1a", 0, 0, 0], ["Co", "1b", 0.5, 0.5, 0.5]]}}, "measured": ["Measured at an unlisted temperature: a = 3.164 Å (Journal of the Less-Common Metals 64, 277, 1979; COD 1525530). The relaxed volume is 5.1% smaller."], "notes_on_the_results": {"notes": ["Relaxed HfCo: space group Pm-3m, 2 atoms in the primitive cell, 15.02 Å³ per atom, 13.12 g/cm³", "Neighbours: Hf has 8 Co at 2.69 Å and 6 Hf at 3.11 Å. Co has 8 Hf at 2.69 Å and 6 Co at 3.11 Å.", "Formation energy: −0.391 eV per atom, from hcp Hf (space group P6_3/mmc) and ferromagnetic hcp Co (space group P6_3/mmc).", "Magnetism: undecided, since the lowest states are too close to rank with confidence. The results here are for one of them, which is ferromagnetic, with a net moment of 0.27 μB per formula unit (μ₀M = 0.104 T). The moments within atomic spheres, whose radii are about 0.4 of each atom's shortest bond and so grow with it, are Co 0.31 μB. DFT often gives a metal weak moments that the real one lacks, so these may not be real.", "This is the lowest state found from five collinear starts. On the structure relaxed from parallel spins, rougher runs with fewer k-points give the states these energies in meV per Co, by the share of Co–Co pairs that are opposed: all at 3.11 Å, −1.6; parallel, 0; no moments, +2.4; 1/3 at 3.11 Å, +11.6. With each relaxed and with the full k-points, none of them lies lower.", "Band gap (PBEsol): none, so it is a metal. The density of states at the Fermi level, averaged over about 0.1 eV, is 1.13 per eV per atom. Its spin polarisation is 15%, in favour of the minority spin."]}, "run_times": {"this_calculation": ["VASP, PBEsol single point, 16 runs (light settings): from 8 s (2 atoms, 1,372 k-points) to 68 s (4 atoms, 686 k-points, spin-polarised) on 16 vCPUs, summing to 7.6 min.", "The learned potential PET-OMat, finite-difference Hessian to precondition DFT's relaxation, 10 runs: from 7 s to 9 s (both of those: 2 atoms) on 4 vCPUs (AMD EPYC), summing to 79 s.", "VASP, PBEsol relaxation, 10 runs: from 36 s (2 atoms, 3,456 k-points, 3 steps) to 6.0 min (2 atoms, 3,456 k-points, spin-polarised, 4 steps) on 16 vCPUs, summing to 27 min.", "VASP, PBEsol single point with band energies (2 atoms, 3,456 k-points, bands at 140 k-points, spin-polarised): 28 s on 16 vCPUs (Intel Xeon).", "Together these used 9.4 vCPU-hours."]}}